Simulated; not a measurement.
{"formula": "Rb3Pr3ZrS8", "space_group": "R-3m", "property": "effective masses", "method": {"name": "r²SCAN+rVV10 without spin–orbit coupling or phonons, as the bare bands' conductivity masses, averaged over each edge's carriers at 300 K", "program": "Our DFT code and BoltzTraP2 26.3.1", "known_error": "We have no test with 4f electrons in the core, and in our tests against HSE06 with spin–orbit coupling, r²SCAN's mean masses were 8% off for the electrons of 12 semiconductors and 13% off for the holes of nine, which were mostly too light."}, "notes": ["A carrier's mass is the harmonic mean over directions.", "The distance to the next band is the least at one k-point, among the states within 0.1 eV of the edge.", "Real 4f levels, which are left out, can lie within the gap, and then take the place of a band edge.", "Spin–orbit coupling splits a degenerate valence top, and can make the holes' density-of-states mass lighter.", "The remaining notes are on the crystal's structure and ground state.", "Pr is calculated as trivalent, with its 4f electrons held in the core, so their moment and levels are left out. Its PAW file is pslibrary's, regenerated with an added f projector that was set by agreement with VASP.", "The gap in r²SCAN+rVV10 is usually too narrow, but the 4f levels that are left out, above all Pr's and Tb's, can really lie inside a wide gap, and make the real one narrower still."], "structure": {"cell": {"a": 8.217, "c": 23.239}, "sites": [["Rb", "9d", 0.5, 0, 0.5], ["Pr", "9e", 0.5, 0, 0], ["Zr", "3a", 0, 0, 0], ["S", "6c", 0, 0, 0.2659], ["S", "18h", 0.1527, 0.8473, 0.0627]], "relaxed_in": "r²SCAN+rVV10", "starting_structure": "a calculated one from the Alexandria database"}, "values": {"electron_mass_mₑ": 0.67, "electron_masses_by_direction_mₑ": {"in the ab plane": 0.52, "along c": 1.7}, "electron_density_of_states_mass_mₑ": 0.72, "effective_density_of_conduction_states_at_300_K_per_cm3": 1.5e+19, "conduction_bottom_at": "Γ", "distance_to_the_next_conduction_band_eV": 0.31, "hole_mass_mₑ": 0.99, "hole_masses_by_direction_mₑ": {"in the ab plane": 0.69, "along c": 8.6}, "hole_density_of_states_mass_mₑ": 2.1, "effective_density_of_valence_states_at_300_K_per_cm3": 7.9e+19, "valence_top_at": "Γ", "distance_to_the_next_valence_band_eV": 0.0}, "ground_state": {"method": "r²SCAN+rVV10", "program": "our DFT code", "energy_above_hull_meV_per_atom": 30, "magnetic_order_without_4f_moments": "none"}, "notes_on_the_results": {"notes": ["Two bands meet at the valence top, to within 5 meV."]}, "run_times": {"this_property": ["Our DFT code, r²SCAN+rVV10 single point with band energies, 6 runs (15 atoms, 25 k-points): from 6 s (bands at 19 k-points) to 82 s (bands at 320 k-points) on 16 vCPUs (Intel Xeon), summing to 3.1 min.", "BoltzTraP2, band interpolation and Boltzmann transport (15 atoms, 9 bands, 352 irreducible k-points): 8 s on 4 vCPUs (AMD EPYC).", "Together these used 50 vCPU-minutes."]}}